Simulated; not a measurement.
{"material": "LaAl₀.₂₅Y₀.₇₅O₃/BaSnO₃ on LaAl₀.₂₅Y₀.₇₅O₃(001)", "family": "junctions of perovskite oxides", "design": {"substrate": "LaAl0.25Y0.75O3", "face": "001", "first": "LaAl0.25Y0.75O3", "second": "BaSnO3"}, "junction": "LaAl₀.₂₅Y₀.₇₅O₃/BaSnO₃ on LaAl₀.₂₅Y₀.₇₅O₃(001)", "structure": "perovskite", "substrate": "LaAl₀.₂₅Y₀.₇₅O₃", "face": "(001)", "method": {"program": "dft", "version": "0.2.0 for most permittivities and relaxations of superlattices", "settings": "PAW at 520 eV. Each layer is relaxed in r²SCAN as a strained bulk crystal. Its band edges are those of a dielectric-dependent hybrid, which is PBE0 with its share of exact exchange set once to the inverse of the layer's electronic permittivity in r²SCAN. r²SCAN adds the shifts from a finer k-mesh and from spin–orbit coupling. The potentials at the atoms of an r²SCAN superlattice line up the two layers, whose middles are held while the interfaces relax, and the barriers are the mean of its two interfaces'."}, "check_against_measurements": {"summary": "The barrier for holes was compared with five measured junctions (Schafranek et al., 2011; Treske et al., 2015; Baniecki et al., 2017; Kim et al., 2019; Hoffmann et al., 2026), which are too few for a verdict. Two of the five are photoemission values that their authors think 0.3 and 0.4 eV too small, and two more junctions were left out since laboratories disagree. Its mean error was 0.58 eV in a value, more than the measured values' mean size of 0.34 eV, and 0.43 eV in a change between two junctions, which beats predicting no change (0.73 eV) only through one of the five. Two barriers calculated as 1.1 eV were measured as 0.16 and 0.30 eV, and one calculated as −0.54 eV as 0.15 eV. HSE06, which hadn't been chosen beforehand, did better on the same five, with 0.37 eV in a value and 0.16 eV in a change. The barrier for electrons did worse than predicting no change, with a mean error of 1.2 eV on six junctions, whose values were derived from valence offsets and gaps, or from tunnelling fits that their authors call underestimates (Kim et al., 2017 and 2019; Cho et al., 2021). Alloys and the gaps are unchecked.", "properties": {"barrier for holes": {"bar": "missed, with too few cases, an error in a change of 0.43 eV, against a bar of 0.35 and 0.73 for predicting no change, and an error in a value of 0.58 eV, against a bar of 0.17", "least_change_taken_as_resolved": "0.75 eV"}}, "failed": {"barrier for electrons": "an error in a change of 0.83 eV, against a bar of 0.13 and 0.27 for predicting no change"}}, "warnings": "An alloy is one small ordered cell, the interfaces are undoped, and the atoms don't vibrate. Whether a layer could be grown, or would relax its strain, separate or take another structure, is untested. Each bulk layer keeps a centre of inversion, so a ferroelectric is calculated unpolarised. The superlattice's free planes can polarise. In five junctions with a titanate, barring their moves in the plane changed the r²SCAN line-up by up to 0.05 eV. Relaxed in the DFT code's r²SCAN, eleven alloys' lattice constants lay from 0.1% below to 0.8% above the interpolated ones, so an alloy's strains can be out by that much. Two B cations in equal amounts are in rock-salt order, whose gap may be far from a random alloy's. The layers share an AO plane at one interface and a BO₂ plane at the other, and the barriers are the mean of the two. Those planes leave no charge even where the cations' valences differ, so any electron gas is left out.", "definitions": "The barrier for electrons is the second layer's conduction edge less the first's, and that for holes is the first's valence edge less the second's. Of the four methods, the last is the result, and the only one that the check against measurements speaks of. The substrate only sets the lattice in the plane. Strain is positive under tension, against a lattice that in an alloy is interpolated linearly between calculated ones.", "barriers_from_the_first_layer_into_the_second_eV": {"r²SCAN": {"electrons": -3.522, "holes": 0.362}, "HSE06": {"electrons": -3.928, "holes": 0.462}, "dielectric-dependent hybrid": {"electrons": -3.98, "holes": 0.434}, "that hybrid with spin–orbit coupling": {"electrons": -3.981, "holes": 0.434}}, "calculated_alignment": "staggered (type II)", "layers": [{"material": "LaAl₀.₂₅Y₀.₇₅O₃", "is_an_ordered_model_of_an_alloy": true, "strains_along_the_cell_vectors_in_the_plane_percent": [0.0, 0.0], "principal_strains_in_the_plane_percent": [0.0, 0.0], "strain_along_the_growth_percent": 1.37, "mean_bonds_A": {"Al–O": 1.999, "Y–O": 2.245}, "mean_B_O_B_angles_degrees": {"in the plane": 144.8, "across the plane": 142.7}, "electronic_permittivity_r2scan": 4.29, "share_of_exact_exchange": 0.233, "orbitals_of_the_edges_r2scan": {"valence": {"O 2p": 0.933, "Y 4d": 0.006, "La 5p": 0.017, "La 5d": 0.02, "La 4f": 0.016}, "conduction": {"O 2s": 0.009, "O 2p": 0.059, "Al 3p": 0.006, "Y 4d": 0.277, "La 5d": 0.254, "La 4f": 0.394}}, "gap_eV": {"r²SCAN": 4.729, "HSE06": 5.983, "dielectric-dependent hybrid": 6.579, "that hybrid with spin–orbit coupling": 6.581}, "structure_before_relaxing_A": {"symbols": ["O", "O", "O", "O", "O", "O", "O", "O", "O", "O", "O", "O", "Al", "Y", "Y", "Y", "La", "La", "La", "La"], "cell": [[5.841, 0.0, 0.0], [0.0, 5.841, 0.0], [0.0, 0.0, 8.26]], "positions": [[1.314225, 1.606275, -0.206511], [4.234725, 1.314225, 0.206511], [1.606275, 4.526775, -0.206511], [4.526775, 4.234725, 0.206511], [0.292035, 0.0, 2.065], [2.628465, 2.9205, 2.065], [1.314225, 1.606275, 4.336511], [4.234725, 1.314225, 3.923489], [1.606275, 4.526775, 4.336511], [4.526775, 4.234725, 3.923489], [-0.292035, 0.0, 6.195], [3.212535, 2.9205, 6.195], [0.0, 0.0, 0.0], [2.9205, 2.9205, 0.0], [0.0, 0.0, 4.13], [2.9205, 2.9205, 4.13], [2.9205, 0.0, 2.065], [0.0, 2.9205, 2.065], [2.9205, 0.0, 6.195], [0.0, 2.9205, 6.195]]}, "structure_after_relaxing_A": {"symbols": ["O", "O", "O", "O", "O", "O", "O", "O", "O", "O", "O", "O", "Al", "Y", "Y", "Y", "La", "La", "La", "La"], "cell": [[5.841, 0.0, 0.0], [0.0, 5.841, 0.0], [0.040931, -0.085661, 8.373291]], "positions": [[1.165634, 1.509456, 7.951055], [4.286883, 1.132389, 0.419591], [1.595047, 4.622949, 7.9537], [4.716297, 4.245883, 0.422236], [0.63806, 0.207824, 1.918751], [2.244373, 3.172769, 2.080317], [1.132164, 1.760529, 4.779479], [4.057392, 1.073178, 3.548772], [1.824539, 4.682161, 4.824519], [4.749767, 3.99481, 3.593813], [5.243871, -0.293486, 6.454541], [3.637558, 2.58257, 6.292974], [-0.0, 0.0, -0.0], [2.9205, 2.9205, -0.0], [0.020465, -0.042831, 4.186646], [2.940965, 2.877669, 4.186646], [3.0145, -0.246198, 1.970426], [-0.056118, 2.621574, 1.971966], [2.867431, 0.160537, 6.402866], [0.097049, 3.133765, 6.401326]]}}, {"material": "BaSnO₃", "is_an_ordered_model_of_an_alloy": false, "strains_along_the_cell_vectors_in_the_plane_percent": [-0.02, -0.02], "principal_strains_in_the_plane_percent": [-0.02, -0.02], "strain_along_the_growth_percent": 0.02, "mean_bonds_A": {"Sn–O": 2.065}, "mean_B_O_B_angles_degrees": {"in the plane": 180.0, "across the plane": 180.0}, "electronic_permittivity_r2scan": 4.34, "share_of_exact_exchange": 0.23, "orbitals_of_the_edges_r2scan": {"valence": {"O 2p": 1.0}, "conduction": {"O 2s": 0.264, "Sn 5s": 0.685, "Ba 5s": 0.006, "Ba 6s": 0.045}}, "gap_eV": {"r²SCAN": 1.569, "HSE06": 2.517, "dielectric-dependent hybrid": 3.033, "that hybrid with spin–orbit coupling": 3.034}, "structure_before_relaxing_A": {"symbols": ["O", "O", "O", "O", "O", "O", "O", "O", "O", "O", "O", "O", "Sn", "Sn", "Sn", "Sn", "Ba", "Ba", "Ba", "Ba"], "cell": [[5.841, 0.0, 0.0], [0.0, 5.841, 0.0], [0.0, 0.0, 8.262849]], "positions": [[1.314225, 1.606275, -0.206567], [4.234725, 1.314225, 0.206567], [1.606275, 4.526775, -0.206567], [4.526775, 4.234725, 0.206567], [0.292056, 0.0, 2.065712], [2.628444, 2.9205, 2.065712], [1.314225, 1.606275, 4.337991], [4.234725, 1.314225, 3.924857], [1.606275, 4.526775, 4.337991], [4.526775, 4.234725, 3.924857], [-0.292056, 0.0, 6.197136], [3.212556, 2.9205, 6.197136], [0.0, 0.0, 0.0], [2.9205, 2.9205, 0.0], [0.0, 0.0, 4.131424], [2.9205, 2.9205, 4.131424], [2.9205, 0.0, 2.065712], [0.0, 2.9205, 2.065712], [2.9205, 0.0, 6.197136], [0.0, 2.9205, 6.197136]]}, "structure_after_relaxing_A": {"symbols": ["O", "O", "O", "O", "O", "O", "O", "O", "O", "O", "O", "O", "Sn", "Sn", "Sn", "Sn", "Ba", "Ba", "Ba", "Ba"], "cell": [[5.841, 0.0, 0.0], [0.0, 5.841, 0.0], [0.0, 0.0, 8.263609]], "positions": [[1.460206, 1.460314, 8.263438], [4.380706, 1.460186, 0.000171], [1.460294, 4.380814, 8.263438], [4.380794, 4.380686, 0.000171], [0.000309, 4.4e-05, 2.065902], [2.920191, 2.920544, 2.065902], [1.460206, 1.460314, 4.131976], [4.380706, 1.460186, 4.131633], [1.460294, 4.380814, 4.131976], [4.380794, 4.380686, 4.131633], [5.840691, -4.4e-05, 6.197707], [2.920809, 2.920456, 6.197707], [-0.0, 0.0, 0.0], [2.9205, 2.9205, 0.0], [-0.0, 0.0, 4.131805], [2.9205, 2.9205, 4.131805], [2.92053, 0.000152, 2.065902], [-3e-05, 2.920652, 2.065902], [2.92047, -0.000152, 6.197707], [3e-05, 2.920348, 6.197707]]}}], "superlattice": {"thicknesses_A": {"BaSnO₃": 22.7, "LaAl₀.₂₅Y₀.₇₅O₃": 27.2}, "atoms_held": [1, 3, 6, 8, 11, 14, 17, 20, 23, 26, 29, 31, 34, 36, 39, 42, 45, 48, 51, 53, 56, 59, 63, 66, 70, 73, 76, 79, 82, 85, 89, 92, 95, 98, 102, 105, 108, 111, 115, 118], "structure_before_relaxing_A": {"symbols": ["O", "O", "O", "O", "O", "O", "O", "O", "O", "O", "O", "O", "O", "O", "O", "O", "O", "O", "O", "O", "O", "O", "O", "O", "O", "O", "O", "O", "O", "O", "O", "O", "O", "Sn", "Sn", "Sn", "Sn", "Sn", "Sn", "Sn", "Sn", "Sn", "Sn", "Sn", "Ba", "Ba", "Ba", "Ba", "Ba", "Ba", "Ba", "Ba", "Ba", "Ba", "Ba", "O", "O", "O", "O", "O", "O", "O", "O", "O", "O", "O", "O", "O", "O", "O", "O", "O", "O", "O", "O", "O", "O", "O", "O", "O", "O", "O", "O", "O", "O", "O", "O", "O", "O", "O", "O", "O", "O", "O", "Al", "Al", "Al", "Y", "Y", "Y", "Y", "Y", "Y", "Y", "Y", "Y", "Y", "La", "La", "La", "La", "La", "La", "La", "La", "La", "La", "La", "La", "La"], "cell": [[5.841, 0.0, 0.0], [0.0, 5.841, 0.0], [0.133026, -0.278398, 49.93812]], "positions": [[1.593232, 1.181916, 49.937949], [1.460206, 1.460314, 8.263438], [1.460206, 1.460314, 16.527047], [4.380706, 1.460186, 8.26378], [4.380706, 1.460186, 16.527389], [1.59332, 4.102416, 49.937949], [1.460294, 4.380814, 8.263438], [1.460294, 4.380814, 16.527047], [4.380794, 4.380686, 8.26378], [4.380794, 4.380686, 16.527389], [5.841309, 4.4e-05, 2.065902], [5.841309, 4.4e-05, 10.329511], [5.841309, 4.4e-05, 18.59312], [2.920191, 2.920544, 2.065902], [2.920191, 2.920544, 10.329511], [2.920191, 2.920544, 18.59312], [1.460206, 1.460314, 4.131976], [1.460206, 1.460314, 12.395585], [1.460206, 1.460314, 20.659194], [4.380706, 1.460186, 4.131633], [4.380706, 1.460186, 12.395242], [4.380706, 1.460186, 20.658851], [1.460294, 4.380814, 4.131976], [1.460294, 4.380814, 12.395585], [1.460294, 4.380814, 20.659194], [4.380794, 4.380686, 4.131633], [4.380794, 4.380686, 12.395242], [4.380794, 4.380686, 20.658851], [5.840691, -4.4e-05, 6.197707], [5.840691, -4.4e-05, 14.461316], [2.920809, 2.920456, 6.197707], [2.920809, 2.920456, 14.461316], [2.920809, 2.920456, 22.724925], [0.0, 0.0, -0.0], [5.841, 0.0, 8.263609], [5.841, 0.0, 16.527218], [2.9205, 2.9205, 8.263609], [2.9205, 2.9205, 16.527218], [5.841, 0.0, 4.131805], [5.841, 0.0, 12.395414], [5.841, 0.0, 20.659023], [2.9205, 2.9205, 4.131805], [2.9205, 2.9205, 12.395414], [2.9205, 2.9205, 20.659023], [2.92053, 0.000152, 2.065902], [2.92053, 0.000152, 10.329511], [2.92053, 0.000152, 18.59312], [5.84097, 2.920652, 2.065902], [5.84097, 2.920652, 10.329511], [5.84097, 2.920652, 18.59312], [2.92047, -0.000152, 6.197707], [2.92047, -0.000152, 14.461316], [5.84103, 2.920348, 6.197707], [5.84103, 2.920348, 14.461316], [5.84103, 2.920348, 22.724925], [1.134936, 1.573702, 24.396011], [1.175867, 1.488041, 32.769302], [1.216798, 1.40238, 41.142593], [4.297116, 1.110974, 25.237838], [4.338047, 1.025313, 33.611129], [4.378978, 0.939652, 41.98442], [4.286883, 1.132389, 0.419591], [1.564349, 4.687195, 24.398656], [1.60528, 4.601534, 32.771947], [1.646211, 4.515873, 41.145238], [4.72653, 4.224468, 25.240483], [4.767461, 4.138807, 33.613774], [4.808392, 4.053146, 41.987065], [4.716297, 4.245883, 0.422236], [0.648293, 0.186409, 26.736998], [0.689224, 0.100748, 35.110289], [0.730155, 0.015087, 43.48358], [2.254606, 3.151354, 26.898564], [2.295537, 3.065693, 35.271855], [2.336468, 2.980032, 43.645146], [1.142397, 1.739114, 29.597726], [1.183328, 1.653453, 37.971017], [1.224259, 1.567792, 46.344308], [4.067625, 1.051763, 28.367019], [4.108556, 0.966102, 36.74031], [4.149487, 0.880441, 45.113601], [1.834772, 4.660746, 29.642766], [1.875703, 4.575085, 38.016057], [1.916634, 4.489424, 46.389348], [4.76, 3.973395, 28.41206], [4.800931, 3.887734, 36.785351], [4.841862, 3.802073, 45.158642], [5.213173, 5.61176, 22.899497], [5.254104, 5.526099, 31.272788], [5.295035, 5.440438, 39.646079], [5.335966, 5.354777, 48.01937], [3.647791, 2.561155, 31.111221], [3.688722, 2.475494, 39.484512], [3.729653, 2.389833, 47.857803], [5.851233, -0.021415, 24.818247], [5.892164, -0.107076, 33.191538], [5.933095, -0.192737, 41.564829], [2.930733, 2.899085, 24.818247], [2.971664, 2.813424, 33.191538], [3.012595, 2.727763, 41.564829], [2.9205, 2.9205, -0.0], [5.871698, -0.064246, 29.004893], [5.912629, -0.149907, 37.378184], [5.95356, -0.235568, 45.751475], [2.951198, 2.856254, 29.004893], [2.992129, 2.770593, 37.378184], [3.03306, 2.684932, 45.751475], [3.024733, 5.573387, 26.788673], [3.065664, 5.487726, 35.161964], [3.106595, 5.402065, 43.535255], [5.795115, 2.600159, 26.790213], [5.836046, 2.514498, 35.163504], [5.876977, 2.428837, 43.536795], [2.836733, 0.224783, 22.847822], [2.877664, 0.139122, 31.221113], [2.918595, 0.053461, 39.594404], [2.959526, -0.0322, 47.967695], [0.107282, 3.11235, 31.219573], [0.148213, 3.026689, 39.592864], [0.189144, 2.941028, 47.966155]]}, "structure_after_relaxing_A": {"symbols": ["O", "O", "O", "O", "O", "O", "O", "O", "O", "O", "O", "O", "O", "O", "O", "O", "O", "O", "O", "O", "O", "O", "O", "O", "O", "O", "O", "O", "O", "O", "O", "O", "O", "Sn", "Sn", "Sn", "Sn", "Sn", "Sn", "Sn", "Sn", "Sn", "Sn", "Sn", "Ba", "Ba", "Ba", "Ba", "Ba", "Ba", "Ba", "Ba", "Ba", "Ba", "Ba", "O", "O", "O", "O", "O", "O", "O", "O", "O", "O", "O", "O", "O", "O", "O", "O", "O", "O", "O", "O", "O", "O", "O", "O", "O", "O", "O", "O", "O", "O", "O", "O", "O", "O", "O", "O", "O", "O", "O", "Al", "Al", "Al", "Y", "Y", "Y", "Y", "Y", "Y", "Y", "Y", "Y", "Y", "La", "La", "La", "La", "La", "La", "La", "La", "La", "La", "La", "La", "La"], "cell": [[5.841, 0.0, 0.0], [0.0, 5.841, 0.0], [0.133026, -0.278398, 49.93812]], "positions": [[1.250128, 1.384038, 49.495025], [1.460206, 1.460314, 8.263438], [1.460301, 1.452443, 16.493918], [4.380706, 1.460186, 8.26378], [4.381675, 1.463651, 16.594316], [1.730011, 4.438779, 49.484337], [1.460294, 4.380814, 8.263438], [1.448903, 4.36841, 16.47348], [4.380794, 4.380686, 8.26378], [4.372963, 4.376802, 16.580145], [6.025605, 0.040782, 2.062403], [5.841309, 4.4e-05, 10.329511], [5.98033, -0.031905, 18.621132], [2.761147, 2.937328, 2.171902], [2.920191, 2.920544, 10.329511], [2.755737, 2.940942, 18.603415], [1.483686, 1.420267, 4.255017], [1.460206, 1.460314, 12.395585], [1.471452, 1.433237, 20.864954], [4.399072, 1.465148, 4.108789], [4.380706, 1.460186, 12.395242], [4.339774, 1.411647, 20.47003], [1.421695, 4.352936, 4.249116], [1.460294, 4.380814, 12.395585], [1.559593, 4.480401, 20.933749], [4.371279, 4.395996, 4.10451], [4.380794, 4.380686, 12.395242], [4.405356, 4.351662, 20.530838], [5.790066, -0.001089, 6.218406], [5.840691, -4.4e-05, 14.461316], [2.96821, 2.922817, 6.217632], [2.920809, 2.920456, 14.461316], [3.177874, 2.736917, 22.629631], [-0.085516, 0.030596, -0.057959], [5.841, 0.0, 8.263609], [5.849335, -0.00741, 16.543756], [2.9205, 2.9205, 8.263609], [2.903063, 2.918149, 16.527194], [5.85358, -0.005228, 4.15246], [5.841, 0.0, 12.395414], [5.807025, 0.000138, 20.722558], [2.903512, 2.915358, 4.178561], [2.9205, 2.9205, 12.395414], [2.941947, 2.924218, 20.647029], [2.918924, -0.018635, 2.183184], [2.92053, 0.000152, 10.329511], [2.915527, -0.008393, 18.599162], [5.827031, 2.888149, 2.167341], [5.84097, 2.920652, 10.329511], [5.823491, 2.906719, 18.586026], [2.924164, -0.0041, 6.22505], [2.92047, -0.000152, 14.461316], [5.835327, 2.916648, 6.223015], [5.84103, 2.920348, 14.461316], [5.879516, 2.979612, 22.778012], [1.332147, 1.454642, 24.505054], [1.175867, 1.488041, 32.769302], [1.214508, 1.404903, 41.121295], [4.426195, 1.180343, 25.102384], [4.338047, 1.025313, 33.611129], [4.369546, 0.942591, 41.953083], [4.077711, 1.100581, 0.159638], [1.680469, 4.729708, 24.373348], [1.60528, 4.601534, 32.771947], [1.640471, 4.513271, 41.126228], [4.779031, 4.303788, 25.14626], [4.767461, 4.138807, 33.613774], [4.794642, 4.056753, 41.964195], [4.754831, 4.12431, 0.138781], [0.671351, 0.16012, 26.748294], [0.689224, 0.100748, 35.110289], [0.721418, 0.012003, 43.414966], [2.285493, 3.202876, 26.865286], [2.295537, 3.065693, 35.271855], [2.317518, 2.989311, 43.606946], [1.182413, 1.728229, 29.590178], [1.183328, 1.653453, 37.971017], [1.24099, 1.54692, 46.296476], [4.103199, 1.088703, 28.267666], [4.108556, 0.966102, 36.74031], [4.148714, 0.888766, 45.053863], [1.818408, 4.639854, 29.669766], [1.875703, 4.575085, 38.016057], [1.91665, 4.498362, 46.308599], [4.794946, 3.971572, 28.387199], [4.800931, 3.887734, 36.785351], [4.853934, 3.784773, 45.115731], [5.400701, 5.842159, 22.751728], [5.247624, 5.529947, 31.262085], [5.295035, 5.440438, 39.646079], [5.329272, 5.382303, 47.816734], [3.65931, 2.561953, 31.098102], [3.688722, 2.475494, 39.484512], [3.694309, 2.41241, 47.794331], [5.99695, -0.017992, 24.844363], [5.892164, -0.107076, 33.191538], [5.92696, -0.189906, 41.532743], [2.955046, 2.906658, 24.788798], [2.971664, 2.813424, 33.191538], [3.004482, 2.730127, 41.541323], [2.941718, 2.974407, -0.002521], [5.882157, -0.052889, 28.98391], [5.912629, -0.149907, 37.378184], [5.970379, -0.237708, 45.634449], [2.972537, 2.87713, 28.979388], [2.992129, 2.770593, 37.378184], [3.024111, 2.698648, 45.69743], [3.057394, 5.633989, 26.666917], [3.065664, 5.487726, 35.161964], [3.099284, 5.40573, 43.491849], [5.828155, 2.633598, 26.755785], [5.836046, 2.514498, 35.163504], [5.866937, 2.434076, 43.485273], [2.905766, 0.141315, 22.749076], [2.868337, 0.14557, 31.218917], [2.918595, 0.053461, 39.594404], [2.956267, 0.023562, 47.881413], [0.121423, 3.122635, 31.200109], [0.148213, 3.026689, 39.592864], [0.146899, 2.931011, 47.868124]]}}, "run_times": ["r²SCAN relaxation of a strained layer in the DFT code, 4 runs (20 atoms): 41 to 116 s each on 16 vCPUs (Intel Xeon).", "r²SCAN bands and permittivity of a strained layer in the DFT code, 2 runs (20 atoms): 73 to 146 s each on 16 vCPUs (AMD EPYC, Intel Xeon).", "r²SCAN, HSE06, dielectric-dependent hybrid and spin–orbit levels of a strained layer in the DFT code, 2 runs (20 atoms): 175 to 320 s each on 16 vCPUs (AMD EPYC).", "r²SCAN relaxation of the superlattice (120 atoms): 232 s on 16 vCPUs (AMD EPYC)."]}